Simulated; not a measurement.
{"formula": "Gd2Mo2O7", "space_group": "I4_1/a", "property": "magnetic ordering temperature, exchange couplings and magnons", "method": {"name": "r²SCAN+U (U = 2.7 eV on Mo) fit to collinear orders' energies, with a classical Monte Carlo", "program": "The DFT code and UppASD 6.0.2", "known_error": "On oxides and fluorides with a U it was mostly too low, and came within a quarter of the measured ordering temperature for 7 of 9 in our first test but only 1 of 11 in a second, where it gave 0.1 to 2 times the measured one, and it was far too high for a ferromagnetic iodide."}, "notes": ["The couplings are from the energies of collinear orders, with the relaxed crystal held. 11 runs were made, in cells of up to 22 atoms. The k-meshes have 64 points.", "The Curie–Weiss temperature is much rougher than an ordering temperature, and can have the wrong sign where couplings compete.", "A coupling's neighbours are the number of such pairs that an atom of its first site has, on average.", "With a U the couplings and magnons may still be too strong. Classical spins order too low, which can hide that in the temperature.", "The remaining notes are on the crystal's structure and ground state.", "The gap in r²SCAN+U may be too narrow, but a U on Mo or W can also open a gap in a crystal that is really a metal.", "r²SCAN+U can choose the wrong magnetic order, or give one to a crystal that really has none.", "With a U, an order of the d orbitals can distort a crystal far more than it really does."], "caution": "Some of these results are doubtful; see the notes after them.", "structure": {"origin_choice": 2, "cell": {"a": 7.346, "c": 10.361}, "sites": [["Gd", "8c", 0, 0, 0], ["Mo", "8d", 0, 0, 0.5], ["O", "4a", 0, 0.25, 0.125], ["O", "8e", 0, 0.25, 0.4153], ["O", "16f", 0.2086, 0.0366, 0.6328]], "relaxed_in": "r²SCAN+U (U = 2.7 eV on Mo)", "starting_structure": "a calculated one from the Materials Project"}, "values": {"curie_temperature_K": 146, "mean_field_temperature_K": 223, "curie_weiss_temperature_K": 14, "model_keeps_the_order": true, "magnon_bandwidth_meV": null, "mean_spins_with_what_they_induce_μB": {"Gd": 7.0, "Mo": 2.0}, "chief_couplings": [{"pair": "Gd–Gd", "distance_Å": 3.67, "neighbours": 6, "J_meV": -0.6}, {"pair": "Gd–Mo", "distance_Å": 3.67, "neighbours": 2, "J_meV": 1.6}, {"pair": "Gd–Mo", "distance_Å": 3.67, "neighbours": 2, "J_meV": 1.4}, {"pair": "Gd–Mo", "distance_Å": 3.67, "neighbours": 2, "J_meV": -0.37}, {"pair": "Mo–Mo", "distance_Å": 3.67, "neighbours": 4, "J_meV": 10.2}, {"pair": "Mo–Mo", "distance_Å": 3.67, "neighbours": 2, "J_meV": 8.2}]}, "measured": ["The measured Curie temperature of its Mo atoms is about 75 K, by Mössbauer spectroscopy and magnetic susceptibility, on a polycrystal (Hodges et al., arXiv:cond-mat/0307677, 2003).", "Measured on Gd2Mo2O7 (pyrochlore, Fd-3m): Curie temperature 83 K (Mo sublattice ordering, 160Gd-substituted sample, neutron diffraction).", "Measured on Gd2Mo2O7 (pyrochlore, Fd-3m): Curie temperature 83 K.", "Measured on Gd2Mo2O7 (pyrochlore, Fd-3m): Curie temperature 78 K.", "Measured on Gd2Mo2O7 (pyrochlore, Fd-3m): Curie-Weiss temperature 66.3 K."], "ground_state": {"method": "r²SCAN+U", "program": "dft", "energy_above_hull_meV_per_atom": 0, "magnetic_order": "ferromagnetic"}, "notes_on_the_results": {"notes": ["They are fitted to E = −Σ J e·e over pairs of unit vectors, so a positive J favours parallel spins. There are 7 couplings, out to 3.7 Å, which take in those of longer bonds. The fit misses the energies by 0.01 meV per spin, where those energies span 23 meV per spin.", "All of one atom's couplings add up to: Gd +1.33, Mo +62.3 meV.", "This order isn't quite stable in the model, but cooling it in UppASD finds nothing that is lower by a thousandth of its energy.", "Since this order isn't stable in the model, it has no magnons.", "With the same couplings, quantum spins that all had one S would have mean-field and Curie–Weiss temperatures (S + 1)/S times as large as these classical ones. But the model's moments differ in size, and if the real spins do too, no such factor holds.", "The remaining notes are on the crystal's structure and ground state.", "The crystal's relaxation began in space group Fd-3m with 22 atoms in the primitive cell, and didn't keep that symmetry.", "One compound that might be among its lowest competing phases, Gd₄Mo₄O₁₁ (from the Materials Project, space group Pbam, with 76 atoms in its primitive cell), went uncalculated, so the energy above the hull may be too low."]}, "run_times": {"this_property": ["r²SCAN+U single point, 9 runs (22 atoms, 4×4×4 k-mesh, spin-polarised): 51 s to 9.3 min each on 16 vCPUs, summing to 19 min.", "r²SCAN+U single point, 2 runs (22 atoms, 4×4×4 k-mesh, spin-polarised): 1.7 min each on 4 vCPUs (Intel Xeon).", "UppASD, classical Heisenberg Monte Carlo temperature scan with the model's ground state (8 spins and 48 couplings per cell, supercells of some thousands of spins): 26 s on 16 vCPUs (AMD EPYC).", "Together these used 5.5 vCPU-hours."]}}